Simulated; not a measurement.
{"formula": "Rb2Tl2HgBr6", "space_group": "C2/m", "property": "spin–orbit splittings at the band edges", "method": {"name": "r²SCAN with spin–orbit coupling", "program": "dft", "known_error": "In our tests on 11 semiconductors with no atom heavier than tellurium, r²SCAN's split-off energies were typically 5% under the measured ones (in Carrier and Wei, arXiv:cond-mat/0403409), while its gaps are usually too narrow, and its spin splittings have had only one test against measurement (Sakano et al., arXiv:1205.3005)."}, "notes": ["The bands, and so the gap, were made self-consistent with spin–orbit coupling, with no atom moved.", "The crystal has an inversion, which with time reversal keeps every level twofold, so no band's spins are split.", "Coordinates of k are in the reciprocal axes of the conventional cell.", "The remaining notes are on the crystal's structure and ground state.", "Without spin–orbit coupling, the gap in r²SCAN+rVV10 of a halide of Tl or Pb is typically about 10% too narrow."], "values": {"r²SCAN_gap_without_the_coupling_eV": 2.22, "r²SCAN_gap_with_the_coupling_eV": 2.16, "valence_top_at": "near k = (0.58, 0, −0.02)", "conduction_bottom_at": "near k = (0.67, 0, −0.15)", "valence_spin_splitting_meV": 0, "valence_spin_splitting_coefficient_α_eV_Å": 0, "conduction_spin_splitting_meV": 0, "conduction_spin_splitting_coefficient_α_eV_Å": 0}, "structure": {"cell": {"a": 8.446, "b": 13.431, "c": 7.627, "beta": 110.3}, "sites": [["Rb", "4g", 0, 0.3426, 0], ["Tl", "4h", 0, 0.1853, 0.5], ["Hg", "2a", 0, 0, 0], ["Br", "4i", 0.1894, 0, 0.7551], ["Br", "8j", 0.221, 0.1458, 0.2308]], "relaxed_in": "r²SCAN+rVV10", "starting_structure": "a calculated one from the Alexandria database"}, "ground_state": {"method": "r²SCAN+rVV10", "program": "dft", "energy_above_hull_meV_per_atom": 69, "magnetic_order": "none"}, "notes_on_the_results": {"notes": ["Without the coupling, neither edge is a threefold level that lies clear of the other bands, so no split-off energy is given."]}, "run_times": {"this_property": ["r²SCAN single point, 2 runs (11 atoms): 11 s (3×3×3 k-mesh) and 26 s (96 k-points) on 4 vCPUs (Intel Xeon).", "r²SCAN single point with band energies (11 atoms, 3×3×3 k-mesh, bands at 81 k-points): 5 s on 16 vCPUs (AMD EPYC).", "r²SCAN single point with band energies (11 atoms, 3×3×3 k-mesh, bands at 23 k-points): 12 s on 4 vCPUs (Intel Xeon).", "r²SCAN+SOC single point with band energies (11 atoms, 3×3×3 k-mesh, with a search for the band edges over many further k-points): 7 s on 16 vCPUs (AMD EPYC).", "Together these used 6.5 vCPU-minutes."]}}